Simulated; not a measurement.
{"formula": "Rb4RhSbCl12", "space_group": "P4/mmm", "property": "orbital make-up of the electronic states", "method": {"name": "r²SCAN+rVV10, with Löwdin's projections of the states", "program": "our DFT code", "known_error": "In our tests on 61 crystals, our DFT code and VASP agreed within 0.05 eV on a centre and 1 point on a share nine times in ten, but another choice of orbitals often changes a share by 10 to 60% of itself, and typically moves a centre by 0.1 eV, or by 0.3 for an early metal's d and 0.7 for a metal's p."}, "notes": ["Our DFT code projects the states on free atoms' orbitals, made orthogonal by Löwdin's method, and our own script averages over energy, so counts and shares are approximate.", "A shell's centre is the mean energy of the middle 80% of its filled states, over all its element's atoms, and its marks are the means around their 10% and 90% points. Its count includes its share of the bonds, so a formally empty shell has one too.", "Energies are from the valence-band top, and states are counted down to −12 eV, or −17 for Rb 4p, Sb 5s, Sb 5p and Cl 3p. A shell may have gaps between its marks, so its centre is a mean and needn't be a level. Weight in a distant band can pull a mark far out, and the centre too.", "The shares of the highest filled and the lowest empty state are means over any states that are degenerate with them. Those within 0.3 eV can differ, since a flatter band nearby can outweigh that state.", "The rest of the states lies in shells that aren't named, such as most elements' outer s, or in no orbital, as between the atoms. Most metals' empty p shells aren't projected on, so their neighbours' counts and shares take in part of that weight.", "These states are calculated without spin–orbit coupling, which would split Rb 4p and Sb 5p."], "caution": "The crystal's structure or ground state is in some doubt; see the notes after the results.", "structure": {"cell": {"a": 6.994, "c": 9.917}, "sites": [["Rb", "4i", 0, 0.5, 0.2229], ["Rh", "1a", 0, 0, 0], ["Sb", "1d", 0.5, 0.5, 0.5], ["Cl", "2g", 0, 0, 0.2381], ["Cl", "2h", 0.5, 0.5, 0.2585], ["Cl", "4j", 0.2383, 0.2383, 0], ["Cl", "4k", 0.258, 0.258, 0.5]], "relaxed_in": "r²SCAN+rVV10", "starting_structure": "a calculated one from the Materials Project"}, "values": {"filled_shells": {"Rb 4p": {"electrons_per_atom": 6.0, "centre_eV": -9.82, "lower_mark_eV": -9.9, "upper_mark_eV": -9.7}, "Rh 4d": {"electrons_per_atom": 7.6, "centre_eV": -1.95, "lower_mark_eV": -4.2, "upper_mark_eV": -0.2}, "Sb 5s": {"electrons_per_atom": 0.9, "centre_eV": -10.13, "lower_mark_eV": -10.2, "upper_mark_eV": -9.5}, "Sb 5p": {"electrons_per_atom": 2.2, "centre_eV": null, "lower_mark_eV": null, "upper_mark_eV": -6.1}, "Cl 3p": {"electrons_per_atom": 5.5, "centre_eV": -3.01, "lower_mark_eV": -5.0, "upper_mark_eV": -1.3}}, "shares_within_0.3_eV_of_the_valence_band_top_percent": {"Rh 4d": 63, "Cl 3p": 34, "the rest": 2}, "shares_within_0.3_eV_of_the_conduction_band_bottom_percent": {"Cl 3p": 62, "Sb 5s": 32, "Rh 4d": 1, "the rest": 4}, "shares_of_the_highest_filled_state_percent": {"Rh 4d": 61, "Cl 3p": 38, "the rest": 1}, "shares_of_the_lowest_empty_state_percent": {"Cl 3p": 60, "Sb 5s": 33, "Rh 4d": 1, "the rest": 6}}, "ground_state": {"method": "r²SCAN+rVV10", "program": "our DFT code", "energy_above_hull_meV_per_atom": 0, "magnetic_order": "none"}, "notes_on_the_results": {"notes": ["Part of Sb 5p lies far down, among the s bands, which pull its lower mark down to −16.4 eV, and can pull its centre too, which comes out at −9.15 eV, so neither is given as a value.", "The highest energy at which Rb 4p holds most of the states is −9.71 eV, and the next band begins 3.25 eV above that.", "The remaining notes are on the crystal's structure and ground state.", "In r²SCAN+rVV10, a gap as narrow as this crystal's is often half the real one, or less."]}, "run_times": {"this_property": ["Our DFT code, r²SCAN+rVV10 single point with density of states (18 atoms, 75 k-points, 384-point k-mesh for the density of states): 29 s on 16 vCPUs (Intel Xeon)."]}}